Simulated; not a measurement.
{"material": "amorphous InPrO₃ on GaN", "family": "amorphous insulators on GaN and silicon carbide", "design": {"channel": "GaN", "host": "In", "guest": "Pr", "share": 0.5, "nitrogen": 0}, "what": "one cell of amorphous InPrO₃", "formula": "In21Pr21O63", "method": "Quenched from the melt with the learned potential PET-MAD, which also gave the vibrations, and relaxed with its cell in r²SCAN (our DFT code). The gap with vibrations is from one snapshot, so its difference from the gap at rest is noisy. A gap is at Γ. It passes over one filled level for every 20 anions, and up to as many empty ones that are spread over fewer than ten atoms. The optical permittivity is from r²SCAN in VASP.", "check_against_measurements": {"summary": "Barriers for holes were compared with 18 photoemission values from three groups, mostly of simple oxides on GaN. A change of insulator within one group's values was 0.63 eV off, against 1.03 eV for predicting no change, but among the metal oxides alone it was hardly better than predicting no change. Barriers for electrons failed the same check (1.6 eV off, no better than no change), and oxynitrides, the interface's own dipole and the other properties are unchecked.", "properties": {"barrier for holes": {"bar": "missed, with an error in a change of 0.63 eV, where 0.5 was allowed and predicting no change gives 1.03", "least_change_taken_as_resolved": "0.65 eV"}}, "failed": {"barrier for electrons": "an error in a change of 1.63 eV, against a bar of 0.50 and 1.60 for predicting no change"}}, "known_limit": "Against 12 measured cases on GaN and SiC, ten of this method's conduction edges were within about 0.8 eV, as often high as low. MgO's was about 3 eV too low, and that of an oxide of Al and Ti 1.5 eV too high. So a change in the barrier for electrons between insulators was no better than predicting none. Where our DFT code holds a lanthanide's 4f shell in the core, it uses pslibrary's PAW files with an added f projector. That projector was set by agreement with VASP, so a repeat in VASP isn't wholly independent.", "caveats": ["The learned potential treated Pr as La. DFT has Pr with its 4f shell in the core, so the edges leave out any 4f levels.", "By our own rule, a cell is partly crystallised if its cations' strongest Bragg peak is over half a perfect crystal's. Glassy ones have 0.15 to 0.4 of it, and some lie between.", "The hybrid's gaps of these glasses can miss those of real films by about 2 eV either way. Silica's is 9.9 eV against a measured 8.9 (Afanas'ev and Stesmans, 2000), and MgO's barriers on GaN are 2.3 eV for holes and 0.1 for electrons, against a measured 1.2 and 2.8 (Supardan and colleagues, 2019)."], "quench_ps": 14.1, "partly_crystallised": false, "density_g_cm3": 6.5, "optical_permittivity_zz": 4.174, "gap_ev": {"r2scan": 2.556, "hse06": 3.482, "dielectric_dependent_pbe0": 4.116, "dielectric_dependent_pbe0_with_vibrations": 3.911}, "cations": {"In": {"anions_around": 5.381, "median_bond_angstrom": 2.155}, "Pr": {"anions_around": 6.476, "median_bond_angstrom": 2.442}}, "largest_force_left_ev_angstrom": 0.025, "structure_from_learned_potential": {"lattice_angstrom": [[11.832, 0.0, 0.0], [0.0, 11.832, 0.0], [0.0, 0.0, 11.832]], "sites_fractional": [["In", 0.6988, 0.2591, 0.1177], ["O", 0.909, 0.1707, 0.3625], ["In", 0.9283, 0.7103, 0.5426], ["Pr", 0.4501, 0.2749, 0.0184], ["In", 0.4143, 0.5284, 0.5057], ["Pr", 0.9505, 0.9817, 0.4167], ["O", 0.6393, 0.3117, 0.5386], ["Pr", 0.543, 0.287, 0.7029], ["Pr", 0.9312, 0.7745, 0.9537], ["O", 0.8051, 0.0428, 0.5527], ["Pr", 0.2659, 0.3394, 0.7577], ["O", 0.2399, 0.8307, 0.3015], ["O", 0.3388, 0.1036, 0.3679], ["O", 0.1403, 0.4183, 0.1195], ["O", 0.5911, 0.8487, 0.6188], ["O", 0.8164, 0.9636, 0.2511], ["O", 0.1173, 0.2328, 0.8954], ["In", 0.8855, 0.9772, 0.702], ["O", 0.2378, 0.0112, 0.0644], ["O", 0.4677, 0.6, 0.1525], ["Pr", 0.3573, 0.9191, 0.4459], ["In", 0.0192, 0.3386, 0.0085], ["O", 0.2247, 0.5857, 0.2616], ["In", 0.1344, 0.8742, 0.1531], ["In", 0.6298, 0.0043, 0.5464], ["O", 0.401, 0.5039, 0.6844], ["Pr", 0.6201, 0.9941, 0.2248], ["O", 0.323, 0.0334, 0.6082], ["O", 0.5515, 0.1646, 0.1685], ["O", 0.746, 0.806, 0.0669], ["O", 0.9666, 0.5556, 0.6326], ["O", 0.4239, 0.432, 0.3557], ["Pr", 0.7479, 0.4792, 0.5953], ["O", 0.983, 0.7668, 0.1617], ["In", 0.2397, 0.1845, 0.513], ["O", 0.0462, 0.0439, 0.7526], ["Pr", 0.9664, 0.2416, 0.73], ["Pr", 0.0581, 0.4312, 0.4964], ["In", 0.2064, 0.6903, 0.4224], ["O", 0.8807, 0.3285, 0.5664], ["O", 0.5943, 0.5478, 0.4772], ["O", 0.5982, 0.6357, 0.9297], ["In", 0.1564, 0.9524, 0.6463], ["In", 0.2675, 0.4149, 0.2641], ["O", 0.3983, 0.6956, 0.4124], ["In", 0.1353, 0.0539, 0.915], ["O", 0.8526, 0.3691, 0.0892], ["O", 0.7604, 0.6789, 0.6056], ["In", 0.4739, 0.5496, 0.8391], ["O", 0.3856, 0.2752, 0.5674], ["O", 0.0373, 0.6503, 0.4134], ["O", 0.2539, 0.9532, 0.8166], ["O", 0.5142, 0.943, 0.8735], ["Pr", 0.684, 0.0623, 0.8885], ["Pr", 0.482, 0.237, 0.3756], ["O", 0.8249, 0.6282, 0.8526], ["O", 0.7226, 0.3181, 0.2925], ["O", 0.1336, 0.2856, 0.6232], ["Pr", 0.2234, 0.564, 0.9934], ["Pr", 0.3614, 0.8627, 0.968], ["Pr", 0.0247, 0.5759, 0.2082], ["O", 0.1792, 0.302, 0.3732], ["O", 0.4805, 0.8422, 0.1409], ["O", 0.1255, 0.0493, 0.4952], ["Pr", 0.2271, 0.6637, 0.7094], ["In", 0.9057, 0.3052, 0.2525], ["O", 0.236, 0.7474, 0.0804], ["O", 0.7655, 0.1024, 0.0721], ["O", 0.0124, 0.958, 0.0074], ["O", 0.0748, 0.7197, 0.8183], ["O", 0.6333, 0.4677, 0.7598], ["In", 0.3612, 0.7163, 0.2259], ["O", 0.6844, 0.6712, 0.2512], ["In", 0.9225, 0.0498, 0.133], ["In", 0.9879, 0.5569, 0.8141], ["O", 0.0584, 0.0004, 0.2458], ["In", 0.5965, 0.7129, 0.091], ["O", 0.3722, 0.4317, 0.9226], ["In", 0.4138, 0.0365, 0.7573], ["O", 0.1611, 0.4959, 0.8116], ["O", 0.6035, 0.4072, 0.0867], ["O", 0.8008, 0.8852, 0.8239], ["Pr", 0.6348, 0.7405, 0.4546], ["O", 0.6338, 0.1131, 0.4048], ["O", 0.9499, 0.4493, 0.3323], ["Pr", 0.7365, 0.46, 0.9335], ["O", 0.9858, 0.8685, 0.6003], ["O", 0.3449, 0.2794, 0.1859], ["O", 0.5485, 0.9113, 0.3932], ["O", 0.2342, 0.5473, 0.5294], ["Pr", 0.599, 0.4911, 0.2678], ["O", 0.9238, 0.3912, 0.8585], ["O", 0.0171, 0.5781, 0.0041], ["In", 0.7715, 0.2196, 0.4618], ["O", 0.3511, 0.6814, 0.8654], ["O", 0.8227, 0.1264, 0.7791], ["In", 0.822, 0.7877, 0.2319], ["O", 0.6299, 0.2554, 0.9131], ["O", 0.2289, 0.8061, 0.5669], ["O", 0.3911, 0.1983, 0.8316], ["Pr", 0.6761, 0.7495, 0.772], ["O", 0.8335, 0.794, 0.4101], ["O", 0.5743, 0.0936, 0.6896], ["Pr", 0.1964, 0.149, 0.2276], ["O", 0.0121, 0.207, 0.1364]]}, "structure_after_r2scan": {"lattice_angstrom": [[11.66, 0.031, -0.117], [0.031, 12.015, -0.084], [-0.117, -0.084, 11.633]], "sites_fractional": [["In", 0.6948, 0.261, 0.1085], ["O", 0.9025, 0.1664, 0.3568], ["In", 0.9242, 0.713, 0.5441], ["Pr", 0.4443, 0.2779, 0.0162], ["In", 0.4161, 0.5248, 0.5047], ["Pr", 0.9466, 0.9815, 0.4183], ["O", 0.6368, 0.3128, 0.5382], ["Pr", 0.5495, 0.2789, 0.7077], ["Pr", 0.9338, 0.7734, 0.9548], ["O", 0.8069, 0.0469, 0.5539], ["Pr", 0.27, 0.3435, 0.7526], ["O", 0.2423, 0.8299, 0.3052], ["O", 0.3417, 0.0996, 0.3722], ["O", 0.1402, 0.4271, 0.1132], ["O", 0.5804, 0.8503, 0.6172], ["O", 0.8134, 0.9609, 0.2496], ["O", 0.1186, 0.2343, 0.8939], ["In", 0.8894, 0.9803, 0.7057], ["O", 0.2408, 0.0099, 0.0682], ["O", 0.4662, 0.6027, 0.1465], ["Pr", 0.3628, 0.9159, 0.4492], ["In", 0.0207, 0.3359, 0.0079], ["O", 0.2248, 0.5855, 0.2615], ["In", 0.1342, 0.8742, 0.1545], ["In", 0.6319, 0.0013, 0.5446], ["O", 0.3996, 0.5059, 0.6865], ["Pr", 0.6175, 0.001, 0.2251], ["O", 0.3251, 0.0327, 0.6087], ["O", 0.5474, 0.1715, 0.1691], ["O", 0.7495, 0.7971, 0.0621], ["O", 0.9577, 0.556, 0.6259], ["O", 0.4241, 0.4307, 0.3506], ["Pr", 0.7462, 0.4809, 0.6029], ["O", 0.9843, 0.7663, 0.1641], ["In", 0.2389, 0.1807, 0.5151], ["O", 0.0512, 0.0502, 0.7505], ["Pr", 0.967, 0.2433, 0.7298], ["Pr", 0.0569, 0.4306, 0.4975], ["In", 0.2064, 0.6907, 0.4232], ["O", 0.8811, 0.3319, 0.5652], ["O", 0.5971, 0.5447, 0.4756], ["O", 0.6021, 0.6374, 0.9265], ["In", 0.1589, 0.9509, 0.6462], ["In", 0.2614, 0.4119, 0.2615], ["O", 0.4043, 0.6942, 0.4153], ["In", 0.1359, 0.0564, 0.9172], ["O", 0.8533, 0.3652, 0.0849], ["O", 0.7543, 0.6811, 0.608], ["In", 0.4752, 0.5464, 0.8457], ["O", 0.3841, 0.2769, 0.5739], ["O", 0.0338, 0.6549, 0.4124], ["O", 0.2573, 0.9556, 0.8199], ["O", 0.5202, 0.9366, 0.8753], ["Pr", 0.6864, 0.0583, 0.8903], ["Pr", 0.4802, 0.2387, 0.3742], ["O", 0.8239, 0.6315, 0.8469], ["O", 0.7195, 0.3218, 0.2896], ["O", 0.1317, 0.2856, 0.6211], ["Pr", 0.2205, 0.5695, 0.9894], ["Pr", 0.3612, 0.8615, 0.9686], ["Pr", 0.0263, 0.5778, 0.2082], ["O", 0.178, 0.3001, 0.373], ["O", 0.4838, 0.8442, 0.142], ["O", 0.123, 0.0478, 0.4952], ["Pr", 0.2316, 0.6609, 0.7073], ["In", 0.9064, 0.3025, 0.2518], ["O", 0.2363, 0.7488, 0.0793], ["O", 0.7614, 0.1007, 0.0766], ["O", 0.0128, 0.9567, 0.0063], ["O", 0.0784, 0.7172, 0.8175], ["O", 0.6359, 0.4548, 0.7667], ["In", 0.3621, 0.7162, 0.2264], ["O", 0.689, 0.6649, 0.2518], ["In", 0.9219, 0.05, 0.1351], ["In", 0.9867, 0.5583, 0.8092], ["O", 0.0571, 0.9986, 0.2487], ["In", 0.5968, 0.7132, 0.0914], ["O", 0.368, 0.435, 0.9258], ["In", 0.4169, 0.036, 0.7613], ["O", 0.1593, 0.4972, 0.805], ["O", 0.6029, 0.4122, 0.0783], ["O", 0.8038, 0.8876, 0.8251], ["Pr", 0.6308, 0.7368, 0.4548], ["O", 0.6305, 0.1132, 0.4042], ["O", 0.9556, 0.4466, 0.3272], ["Pr", 0.745, 0.4721, 0.9375], ["O", 0.9867, 0.8698, 0.6012], ["O", 0.3375, 0.275, 0.1832], ["O", 0.5525, 0.9097, 0.3913], ["O", 0.2332, 0.5461, 0.5265], ["Pr", 0.5986, 0.4909, 0.265], ["O", 0.9219, 0.3937, 0.8539], ["O", 0.01, 0.5836, 0.0029], ["In", 0.769, 0.2219, 0.4602], ["O", 0.3545, 0.6831, 0.8666], ["O", 0.827, 0.1272, 0.7848], ["In", 0.8216, 0.7881, 0.2336], ["O", 0.6244, 0.2433, 0.9191], ["O", 0.2344, 0.8049, 0.5701], ["O", 0.3889, 0.1992, 0.8314], ["Pr", 0.6729, 0.7578, 0.7758], ["O", 0.8267, 0.8004, 0.4147], ["O", 0.5795, 0.0886, 0.6941], ["Pr", 0.1984, 0.1424, 0.2306], ["O", 0.0162, 0.2051, 0.1357]]}, "run_times": ["r²SCAN and HSE06 on the channel's crystal in our DFT code (4 atoms): 11 s on 16 vCPUs (Intel Xeon).", "melt, quench and vibrations of the glass with PET-MAD, 6 runs (105 atoms): 906 to 2,257 s each on 4 vCPUs (AMD EPYC, Intel Xeon).", "r²SCAN relaxation of the glass in our DFT code, 6 runs (105 atoms): 140 to 1,167 s each on 16 vCPUs (AMD EPYC, Intel Xeon).", "levels of the glass in our DFT code, once with HSE06 and twice with dielectric-dependent PBE0, 6 runs (105 atoms): 323 to 586 s each on 16 vCPUs (AMD EPYC, Intel Xeon).", "melt and quench of the insulator on the channel with PET-MAD, 10 runs (287 atoms): 722 to 1,549 s each on 16 vCPUs (AMD EPYC, Intel Xeon).", "r²SCAN relaxation of the stack in our DFT code, 10 runs (377 atoms): 422 to 838 s each on 16 vCPUs (AMD EPYC, Intel Xeon)."]}